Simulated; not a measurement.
{"formula": "TiMnRh2", "space_group": "P4/mmm", "property": "plasma frequency and Fermi velocity", "method": {"name": "r²SCAN", "program": "The DFT code and BoltzTraP2 26.3.1", "known_error": "In our tests on 28 metals, its plasma frequencies missed the measured ones by 13% in the median and were mostly too high, most of all in the magnets Fe and FeSn, at 1.7 and 2.6 times the measured."}, "notes": ["BoltzTraP2 interpolated the bands from 7920 irreducible k-points. The sums over the Fermi surface are at 300 K, without spin–orbit coupling. The plasma frequency is Drude's, unscreened. All electrons are taken to have one mean free path λ, which isn't calculated. Correlations that make electrons heavier are left out.", "These are the figures of the magnetic order that is given, and can change much with that order.", "The remaining notes are on the crystal's structure and ground state.", "r²SCAN can give a metal moments that are too large, or that the real one lacks, and can choose the wrong order."], "caution": "The crystal's structure or ground state is in some doubt; see the notes after the results.", "values": {"plasma_frequency_eV": 2.22, "rms_fermi_velocity_1e5_m_per_s": 3.69, "resistivity_times_mean_free_path_1e-16_ohm_m2": 41.3, "lowest_plasma_frequency_eV": 1.87, "highest_plasma_frequency_eV": 2.38, "resistivity_times_mean_free_path_along_best_axis_1e-16_ohm_m2": 33.3, "resistivity_times_mean_free_path_along_worst_axis_1e-16_ohm_m2": 79.5}, "structure": {"cell": {"a": 3.097, "c": 6.037}, "sites": [["Ti", "1a", 0, 0, 0], ["Mn", "1b", 0, 0, 0.5], ["Rh", "2h", 0.5, 0.5, 0.2416]], "relaxed_in": "r²SCAN", "starting_structure": "a calculated one from the Open Quantum Materials Database"}, "ground_state": {"method": "r²SCAN", "program": "dft", "energy_above_hull_meV_per_atom": 7, "magnetic_order": "antiferromagnetic", "kind_of_order_is_decided_in_this_method": false}, "notes_on_the_results": {"notes": ["The plasma frequency is 2.38 eV in the ab plane and 1.87 along c, with a root mean square of 2.22. On their own k-mesh, these sums have 0.20 states per eV and atom at the Fermi level.", "The resistivity times λ is 33.3 × 10⁻¹⁶ Ω m² in the ab plane and 79.5 along c, with a harmonic mean of 41.3.", "The remaining notes are on the crystal's structure and ground state.", "The crystal lies 7 meV per atom above another structure of this formula, one from the Materials Project in space group Fm-3m.", "The magnetic order is undecided, since the lowest states are too close to rank with confidence."]}, "run_times": {"this_property": ["r²SCAN single point with band energies, 28 runs (8 atoms, 1,800 k-points, spin-polarised): from 20 s (bands at 84 k-points) to 35 s (bands at 320 k-points) on 16 vCPUs (AMD EPYC), summing to 13 min.", "BoltzTraP2, band interpolation and Boltzmann transport, 5 runs (8 atoms, 12 bands): from 7 s (84 irreducible k-points) to 64 s (2,904 irreducible k-points) on 4 vCPUs (Intel Xeon), summing to 1.8 min.", "BoltzTraP2, band interpolation and Boltzmann transport (8 atoms, 12 bands, 7,920 irreducible k-points): 5.7 min on 32 vCPUs (Intel Xeon).", "Together these used 6.7 vCPU-hours."]}}